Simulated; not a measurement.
{"formula": "CsGeCl3", "space_group": "R3m", "property": "relaxed structure and ground state", "method": {"name": "PBEsol", "program": "VASP 6.6.1", "in_general": "The crystal is relaxed with density functional theory in VASP, a plane-wave PAW code, using PBEsol, a GGA functional, with spin. DFT starts from a learned potential's guess (PET-MAD or PET-OMat) where that lies near the starting structure, and from the starting structure too where the guess goes far. A few collinear magnetic orders are tried wherever a moment survives, and the relaxation keeps the starting symmetry unless such an order lowers it. All this is at 0 K, for perfectly ordered crystals, without zero-point energy, spin–orbit coupling, a Hubbard U or long-range dispersion forces. VASP gives the energies, forces and stresses, and our own optimiser moves the atoms and the cell, with the stress corrected for the finite cutoff."}, "structure": {"cell": {"a": 7.546, "c": 9.26}, "sites": [["Cs", "3a", 0, 0, 0], ["Ge", "3a", 0, 0, 0.4857], ["Cl", "9b", 0.1545, 0.8455, 0.3453]], "relaxed_in": "PBEsol", "starting_structure": "a calculated one from the Materials Project", "before_relaxation": {"space_group": "R3m", "cell": {"a": 7.694, "c": 9.535}, "sites": [["Cs", "3a", 0, 0, 0], ["Ge", "3a", 0, 0, 0.4829], ["Cl", "9b", 0.1506, 0.8494, 0.351]]}}, "values": {"volume_Å3_per_atom": 30.44, "density_g_per_cm3": 3.4, "formation_energy_eV_per_atom": -1.402, "band_gap_eV": 1.52, "least_direct_gap_eV": 1.52, "magnetic_order": "none"}, "notes_on_the_results": {"notes": ["Relaxed CsGeCl₃: space group R3m, 5 atoms in the primitive cell, 30.44 Å³ per atom, 3.40 g/cm³", "Neighbours: Cs has 12 Cl at 3.78 Å [CsCl₁₂ cuboctahedron]. Ge has 6 Cl (3 at 2.40 and 3 at 2.94 Å) [GeCl₃ trigonal pyramid]. Cl has 2 Ge at 2.40 and 2.94 Å (175° apart) and 4 Cs at 3.78 Å.", "Formation energy: −1.402 eV per atom, from bcc Cs (space group Im-3m), Ge (space group Fd-3m) and Cl₂ molecules.", "Magnetism: no moments survive from a start with parallel spins.", "Band gap (PBEsol): 1.52 eV, direct, at the zone-boundary point k = (0, 0, 1.5). Here k is in the reciprocal axes of the conventional cell."]}, "run_times": {"this_calculation": ["VASP, PBEsol single point, 2 runs (5 atoms): 13 s (32 k-points, spin-polarised, light settings) and 19 s (128 k-points) on 16 vCPUs (AMD EPYC).", "The learned potential PET-OMat, finite-difference Hessian to precondition DFT's relaxation (5 atoms): 8 s on 4 vCPUs (Intel Xeon).", "VASP, PBEsol relaxation (5 atoms, 32 k-points, 4 steps): 41 s on 16 vCPUs (Intel Xeon).", "VASP, PBEsol single point with band energies (5 atoms, 54 k-points, bands at 86 k-points): 23 s on 16 vCPUs (Intel Xeon).", "Together these used 26 vCPU-minutes."]}}